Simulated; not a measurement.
{"material": "amorphous SiO₂/largely crystalline HfO₂ with an oxide layer of 50% Rb and 50% Sr, at 10.9×10¹⁴ cations/cm²", "family": "thinner and thicker dipole layers between amorphous silica and largely crystalline hafnia", "design": {"dopant": "Rb", "codopant": "Sr", "share": 50, "cations": 12}, "added_cations_1e14_per_cm2": {"Rb": 5.44, "Sr": 5.44}, "method": "Learned potentials made this structure. NEP89 quenched the two films, and PET-MAD relaxed them, and then, with every mass set to 25 u, melted the middle of the stack at 5000 K, held it at 3200 K for 4.5 ps, cooled it to 1400 K in 9 ps and then to 100 K, and relaxed it. r²SCAN at 500 eV (PAW, Γ point, dipole correction) then relaxed it for up to 12 steps, towards 0.12 eV/Å. Atoms tagged 0 stayed where the potentials put them, and those tagged 2 moved as one body. The undoped stacks' and crystalline oxides' values were calculated beforehand in the DFT code, with the same PAW files. A threshold shift is the vacuum step of a blank, which is the same stack with a layer of HfO₂, less this stack's. The blank's layer has as many cations as this one. What HSE06 adds to the blank is taken from a blank with eight. No cell was tested for whether bonds still join the silica to the hafnia.", "check_against_measurements": "At this dose the method failed its check. With La, Al and Y, mean shifts from the blank were 0.37 V off, where predicting no shift gives 0.29, though the three came out in the measured order. From the stack with no layer, which wasn't the check's zero, they were 0.20 V off. The measured values were interpolated or scaled from other doses, and the other elements and quantities are unchecked at this one. No measured shift was compared for Rb. Measured with Sr alone, in other stacks: the most negative of five caps of unknown dose (Kirsch et al., Applied Physics Letters, 2008), whose shifts were 0.25 to 0.6 V in size (Sivasubramani et al., VLSI Symposium 2007).", "limits": "There is no silicon channel, gate metal or fixed charge, and the layer was put at the interface by hand. The potentials have no explicit long-range electrostatics. PET-MAD's energies favour large dipoles more than r²SCAN's do, so it probably exaggerates differences between layers. The slab's free faces can set its gap. The melt's height is fixed by an assumed volume for each oxide, which the added thickness mostly repeats.", "note": "This is one small glass. Its step scatters from glass to glass by 0.6 to 1.2 V, depending on the layer, so only the mean of many is a prediction. A state's shares are as the DFT code divides it among the atoms, and another division would give other shares.", "zero_of_the_shifts": "The blank only adds HfO₂ to HfO₂, which should shift nothing, yet its vacuum step lies 0.41 ± 0.05 V from that of the stack with no layer, for an unknown cause. So the zero of these shifts is unsure by about that much, and those from the blank were mostly more negative than the measured ones.", "threshold_shift_of_all_cells_V": {"mean": -2.36, "standard_error": 0.113, "cells": 120, "mean_from_the_stack_with_no_layer": -1.944}, "r2SCAN": {"vacuum_step_hafnia_less_silica_eV": 2.775, "slab_gap_eV": 1.444, "highest_filled_state_shares": {"Si": 0.0, "O": 0.94, "Hf": 0.05, "Rb": 0.01, "Sr": 0.0}, "lowest_empty_state_shares": {"Si": 0.29, "O": 0.65, "Hf": 0.0, "Rb": 0.06, "Sr": 0.01}, "threshold_shift_V": -5.026, "largest_force_left_eV_per_angstrom": 0.117, "dopants": {"Rb": {"effective_coordination_number": 6.54, "oxygen_bond_angstrom": 2.97, "share_of_its_oxygens_on_Si": 0.58, "share_of_its_oxygens_on_Hf": 0.47}, "Sr": {"effective_coordination_number": 5.12, "oxygen_bond_angstrom": 2.536, "share_of_its_oxygens_on_Si": 0.38, "share_of_its_oxygens_on_Hf": 0.65}}, "Si_O_Si_bridges": 43, "oxygens_on_one_Si": 10, "O_O_bonds": 0}, "structure_from_the_learned_potentials": {"cell_angstrom": [10.5, 10.5, 31.0], "elements": "Si O O O O Si Si O O O Si O Si O O Si Si O Si Si O O O O O O O Si O O Si O O O O O O O Si O Si Si O O Si O Si O O O O Si O O O O Si O O O Si O O Si O O Si O O Si Si Si O Hf Hf O O O O O O O O Hf O Hf O O O O O Hf O Hf O Hf O O O O O Hf Hf O O Hf Hf O O O O O Hf Hf O O O O Hf Hf O O O O Hf Hf O O O O Hf Hf O O Hf Hf O Hf Hf O O O Hf O Rb O O Rb Sr O Rb O O O Rb O Rb Sr Sr O Sr Rb O Sr Sr", "tags": "000001011011011100101010101100101100001101100101011011011110000110100100221222121111112221212121122121112212111222111122122112111222222112212211111111111111111111111", "positions_angstrom": [[2.89, 8.423, 6.019], [7.888, 6.806, 6.367], [8.286, 2.009, 7.345], [9.665, 8.575, 5.871], [4.387, 8.602, 5.444], [8.546, 0.75, 12.78], [6.776, 9.222, 8.9], [3.048, 2.578, 10.892], [1.306, 0.724, 10.966], [8.072, 8.752, 8.036], [2.406, 6.796, 11.175], [7.261, 1.499, 13.391], [1.938, 3.24, 7.086], [7.014, 0.392, 9.376], [9.755, 5.581, 11.059], [8.49, 5.964, 10.119], [1.843, 8.073, 8.56], [3.144, 2.26, 6.606], [5.205, 6.706, 16.432], [1.388, 6.0, 6.561], [6.079, 2.558, 10.805], [4.971, 0.527, 5.854], [2.964, 1.198, 13.121], [1.742, 9.541, 5.662], [7.081, 5.236, 10.519], [8.966, 5.626, 8.555], [8.24, 7.58, 10.418], [5.785, 4.213, 10.883], [0.643, 9.047, 8.019], [0.4, 2.81, 6.782], [10.3, 0.667, 10.393], [2.182, 4.626, 6.323], [3.786, 10.318, 10.942], [8.079, 9.71, 12.254], [7.006, 9.18, 5.609], [5.868, 2.868, 6.298], [1.496, 6.551, 8.092], [10.315, 5.756, 6.263], [2.787, 1.049, 11.55], [5.832, 8.652, 10.137], [8.16, 8.385, 6.442], [8.996, 8.674, 11.428], [9.654, 7.723, 12.568], [10.125, 0.452, 6.391], [8.85, 5.644, 6.932], [1.874, 7.945, 10.138], [0.329, 9.528, 6.481], [4.519, 4.396, 9.748], [4.987, 1.571, 8.357], [9.223, 1.406, 11.362], [9.884, 5.242, 13.715], [9.874, 1.693, 7.363], [9.917, 9.567, 10.431], [6.504, 7.107, 15.586], [2.157, 7.042, 5.584], [3.858, 7.487, 11.509], [4.697, 9.003, 11.348], [2.372, 5.262, 10.619], [1.416, 6.609, 12.453], [5.635, 9.435, 7.774], [4.702, 1.822, 6.765], [6.578, 3.609, 8.66], [3.113, 8.473, 7.636], [10.261, 6.188, 12.528], [9.69, 0.694, 13.901], [1.97, 3.516, 8.671], [2.968, 3.889, 9.954], [10.328, 1.296, 8.848], [8.047, 4.34, 6.468], [6.245, 1.862, 9.366], [7.188, 3.207, 7.19], [5.518, 9.542, 6.16], [3.506, 2.12, 23.729], [0.005, 0.65, 25.122], [0.683, 9.768, 18.401], [7.001, 2.12, 23.733], [5.25, 4.607, 25.499], [5.256, 7.048, 25.549], [5.371, 8.345, 21.927], [5.257, 9.857, 25.495], [6.266, 2.92, 16.481], [3.538, 7.006, 20.372], [4.381, 1.613, 18.423], [4.282, 2.173, 20.449], [3.522, 3.968, 19.805], [0.083, 7.739, 21.226], [0.002, 4.648, 23.542], [10.5, 7.371, 23.736], [0.01, 9.899, 23.537], [1.465, 6.033, 21.744], [1.758, 9.854, 25.493], [4.129, 10.066, 17.694], [3.502, 4.648, 23.543], [3.595, 9.126, 21.101], [0.003, 2.122, 23.735], [7.087, 6.767, 21.637], [0.11, 3.532, 19.613], [3.503, 7.369, 23.739], [8.751, 4.607, 25.497], [7.1, 7.608, 19.822], [7.007, 7.367, 23.73], [9.626, 2.471, 18.269], [5.207, 7.2, 19.293], [0.699, 1.184, 18.079], [1.757, 1.796, 25.545], [3.506, 0.65, 25.12], [3.226, 5.14, 21.439], [8.749, 7.052, 25.556], [3.403, 0.598, 21.098], [7.763, 3.424, 18.996], [8.697, 8.126, 21.957], [3.509, 9.894, 23.538], [7.004, 5.901, 25.126], [8.752, 3.237, 24.024], [8.378, 5.338, 21.246], [2.536, 9.443, 18.992], [8.806, 3.002, 21.862], [1.817, 3.55, 21.89], [7.002, 0.652, 25.124], [8.753, 8.487, 24.021], [5.23, 3.283, 21.891], [1.751, 4.604, 25.497], [8.757, 9.86, 25.489], [5.687, 5.581, 20.802], [6.536, 1.698, 17.985], [1.752, 8.485, 24.021], [10.328, 6.295, 19.984], [5.938, 0.074, 16.909], [8.348, 0.858, 18.309], [5.251, 1.8, 25.552], [5.252, 3.24, 24.024], [5.256, 8.485, 24.022], [1.747, 7.046, 25.551], [7.004, 9.897, 23.541], [10.498, 5.9, 25.127], [7.165, 3.632, 20.929], [1.761, 8.704, 21.864], [1.754, 3.238, 24.022], [3.5, 5.899, 25.129], [3.169, 10.478, 16.041], [8.751, 1.8, 25.551], [7.004, 4.645, 23.542], [10.483, 4.607, 21.228], [6.27, 1.737, 20.174], [0.668, 1.03, 21.348], [0.285, 9.172, 16.634], [5.036, 9.268, 19.526], [8.193, 9.34, 15.8], [5.775, 6.741, 13.37], [4.509, 7.972, 17.27], [2.056, 7.819, 15.178], [9.782, 3.028, 16.436], [4.16, 5.862, 15.51], [5.309, 4.621, 12.333], [2.764, 4.088, 13.507], [5.558, 5.823, 17.798], [8.577, 6.007, 17.978], [0.922, 0.887, 15.49], [5.087, 0.559, 14.388], [10.07, 9.198, 19.928], [8.21, 3.352, 14.756], [5.028, 5.873, 7.423], [5.291, 9.11, 12.813], [7.392, 9.946, 20.619], [4.131, 3.935, 17.406]]}, "structure_after_r2SCAN": {"cell_angstrom": [10.5, 10.5, 31.0], "elements": "Si O O O O Si Si O O O Si O Si O O Si Si O Si Si O O O O O O O Si O O Si O O O O O O O Si O Si Si O O Si O Si O O O O Si O O O O Si O O O Si O O Si O O Si O O Si Si Si O Hf Hf O O O O O O O O Hf O Hf O O O O O Hf O Hf O Hf O O O O O Hf Hf O O Hf Hf O O O O O Hf Hf O O O O Hf Hf O O O O Hf Hf O O O O Hf Hf O O Hf Hf O Hf Hf O O O Hf O Rb O O Rb Sr O Rb O O O Rb O Rb Sr Sr O Sr Rb O Sr Sr", "tags": "000001011011011100101010101100101100001101100101011011011110000110100100221222121111112221212121122121112212111222111122122112111222222112212211111111111111111111111", "positions_angstrom": [[2.89, 8.423, 6.019], [7.888, 6.806, 6.367], [8.286, 2.009, 7.345], [9.665, 8.575, 5.871], [4.387, 8.602, 5.444], [8.889, 0.688, 12.719], [6.776, 9.222, 8.9], [3.114, 2.544, 10.832], [1.52, 0.576, 10.721], [8.072, 8.752, 8.036], [2.494, 6.793, 11.135], [7.799, 1.639, 13.366], [1.938, 3.24, 7.086], [7.018, 0.374, 9.359], [9.8, 5.56, 11.066], [8.538, 5.944, 10.136], [1.843, 8.073, 8.56], [3.144, 2.26, 6.606], [6.006, 6.266, 16.008], [1.388, 6.0, 6.561], [6.113, 2.523, 10.79], [4.971, 0.527, 5.854], [3.014, 1.129, 13.02], [1.742, 9.541, 5.662], [7.105, 5.22, 10.536], [8.966, 5.626, 8.555], [8.288, 7.553, 10.408], [5.774, 4.168, 10.813], [0.643, 9.047, 8.019], [0.4, 2.81, 6.782], [10.459, 0.586, 10.335], [2.182, 4.626, 6.323], [3.972, 10.302, 10.879], [8.124, 9.768, 12.107], [7.006, 9.18, 5.609], [5.868, 2.868, 6.298], [1.496, 6.551, 8.092], [10.315, 5.756, 6.263], [2.91, 0.993, 11.455], [5.892, 8.555, 10.089], [8.16, 8.385, 6.442], [9.057, 8.669, 11.401], [9.67, 7.696, 12.545], [10.125, 0.452, 6.391], [8.85, 5.644, 6.932], [1.934, 7.951, 10.122], [0.329, 9.528, 6.481], [4.537, 4.346, 9.646], [4.987, 1.571, 8.357], [9.491, 1.407, 11.314], [10.193, 5.222, 13.692], [9.874, 1.693, 7.363], [10.017, 9.502, 10.386], [7.318, 6.358, 15.061], [2.157, 7.042, 5.584], [3.954, 7.458, 11.419], [4.802, 8.957, 11.337], [2.431, 5.267, 10.57], [1.498, 6.672, 12.389], [5.635, 9.435, 7.774], [4.702, 1.822, 6.765], [6.578, 3.609, 8.66], [3.113, 8.473, 7.636], [10.378, 6.214, 12.509], [10.104, 0.196, 13.599], [1.97, 3.516, 8.671], [2.994, 3.87, 9.938], [10.328, 1.296, 8.848], [8.047, 4.34, 6.468], [6.25, 1.832, 9.357], [7.188, 3.207, 7.19], [5.518, 9.542, 6.16], [4.527, 1.769, 23.169], [1.026, 0.299, 24.562], [1.632, 9.408, 17.85], [8.022, 1.768, 23.174], [6.271, 4.256, 24.939], [6.277, 6.697, 24.99], [6.413, 7.994, 21.365], [6.278, 9.506, 24.936], [6.76, 2.656, 16.074], [4.533, 6.695, 19.893], [5.21, 1.259, 18.024], [5.161, 1.872, 20.028], [4.482, 3.669, 19.316], [1.1, 7.382, 20.686], [1.023, 4.297, 22.982], [11.521, 7.02, 23.177], [1.031, 9.548, 22.978], [2.456, 5.685, 21.234], [2.779, 9.503, 24.933], [5.016, 9.75, 17.291], [4.524, 4.297, 22.984], [4.588, 8.801, 20.637], [1.024, 1.771, 23.176], [8.115, 6.464, 21.09], [1.017, 3.19, 19.029], [4.524, 7.018, 23.18], [9.772, 4.256, 24.938], [8.096, 7.292, 19.246], [8.029, 7.016, 23.171], [10.446, 2.154, 17.742], [6.183, 6.877, 18.81], [1.473, 0.824, 17.532], [2.778, 1.444, 24.986], [4.527, 0.298, 24.561], [4.223, 4.85, 20.943], [9.77, 6.701, 24.997], [4.294, 0.251, 20.562], [8.62, 3.139, 18.408], [9.714, 7.792, 21.392], [4.53, 9.543, 22.979], [8.025, 5.55, 24.566], [9.773, 2.886, 23.464], [9.385, 5.015, 20.665], [3.458, 9.027, 18.489], [9.785, 2.677, 21.276], [2.84, 3.172, 21.308], [8.023, 0.301, 24.565], [9.774, 8.136, 23.462], [6.211, 2.997, 21.366], [2.772, 4.253, 24.938], [9.778, 9.509, 24.93], [6.715, 5.26, 20.277], [7.322, 1.447, 17.549], [2.774, 8.134, 23.462], [11.385, 5.936, 19.429], [6.754, -0.148, 16.39], [9.14, 0.565, 17.796], [6.272, 1.449, 24.992], [6.273, 2.888, 23.464], [6.277, 8.134, 23.463], [2.768, 6.695, 24.992], [8.025, 9.546, 22.981], [11.52, 5.549, 24.568], [8.11, 3.349, 20.404], [2.753, 8.354, 21.32], [2.775, 2.886, 23.462], [4.521, 5.548, 24.569], [3.895, 10.236, 15.741], [9.772, 1.449, 24.991], [8.025, 4.294, 22.983], [11.477, 4.248, 20.674], [7.162, 1.442, 19.677], [1.569, 0.68, 20.779], [1.094, 8.757, 16.134], [5.99, 8.962, 19.028], [8.889, 8.82, 15.58], [6.12, 6.575, 13.062], [5.585, 7.696, 16.74], [3.065, 7.791, 14.735], [10.557, 2.765, 15.903], [4.78, 5.632, 15.144], [5.187, 4.579, 12.201], [2.54, 4.059, 13.687], [6.29, 5.401, 17.37], [9.667, 5.753, 17.501], [1.479, 0.55, 15.014], [5.712, 0.646, 14.281], [11.056, 8.837, 19.373], [8.583, 3.572, 14.743], [5.205, 6.176, 7.806], [5.443, 9.012, 12.77], [8.357, 9.646, 20.097], [4.712, 3.586, 16.994]]}, "run_times": ["melt and quench of 2 cells with the learned potential PET-MAD, 64 runs (165 atoms): 2,137 to 5,387 s each on 4 vCPUs (AMD EPYC, Intel Xeon).", "r²SCAN relaxation, 121 runs (165 atoms): 129 to 1,321 s each on 16 vCPUs (AMD EPYC, Intel Xeon).", "HSE06 single point, 4 runs (165 atoms): 450 to 978 s each on 16 vCPUs (AMD EPYC, Intel Xeon)."]}